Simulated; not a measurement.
{"formula": "BaMoON2", "space_group": "C222_1", "property": "spin–orbit splittings at the band edges", "method": {"name": "r²SCAN with spin–orbit coupling", "program": "dft", "known_error": "In our tests on 11 semiconductors with no atom heavier than tellurium, r²SCAN's split-off energies were typically 5% under the measured ones (in Carrier and Wei, arXiv:cond-mat/0403409), while its gaps are usually too narrow, and its spin splittings have had only one test against measurement (Sakano et al., arXiv:1205.3005)."}, "notes": ["The bands, and so the gap, were made self-consistent with spin–orbit coupling, with no atom moved.", "The remaining notes are on the crystal's structure and ground state.", "The gap in r²SCAN is typically 20 to 30% too narrow, by our tests."], "values": {"r²SCAN_gap_without_the_coupling_eV": 1.22, "r²SCAN_gap_with_the_coupling_eV": 1.21, "valence_top_at": "Γ", "conduction_bottom_at": "Γ", "valence_spin_splitting_meV": 0, "valence_spin_splitting_coefficient_α_eV_Å": "under 0.05", "conduction_spin_splitting_meV": 0, "conduction_spin_splitting_coefficient_α_eV_Å": "under 0.05"}, "structure": {"cell": {"a": 5.992, "b": 10.04, "c": 14.326}, "sites": [["Ba", "4b", 0, 0.0014, 0.25], ["Ba", "8c", 0.0352, 0.3357, 0.396], ["Mo", "4a", 0.9272, 0, 0], ["Mo", "8c", 0.0476, 0.3251, 0.6452], ["O", "4b", 0, 0.5289, 0.25], ["O", "8c", 0.228, 0.2495, 0.7445], ["N", "8c", 0.0059, 0.1667, 0.581], ["N", "8c", 0.2416, 0.4214, 0.9179], ["N", "8c", 0.2457, 0.0904, 0.0817]], "relaxed_in": "r²SCAN", "starting_structure": "a guess, made by putting other elements into another crystal's structure, and relaxing or resizing it with learned potentials"}, "ground_state": {"method": "r²SCAN", "program": "dft", "energy_above_hull_meV_per_atom": 0, "magnetic_order": "none"}, "notes_on_the_results": {"notes": ["Without the coupling, neither edge is a threefold level that lies clear of the other bands, so no split-off energy is given.", "Spins at the valence edge: the band's two branches lie within 1 meV of each other. Near Γ they have no splitting that is linear in k, or one with a coefficient under 0.05 eV Å. The fit gives about 0.014, which is too small to be resolved here.", "Spins at the conduction edge: the band's two branches lie within 1 meV of each other. Near Γ they have no splitting that is linear in k, or one with a coefficient under 0.05 eV Å. The fit gives about 0.048, which is too small to be resolved here."]}, "run_times": {"this_property": ["r²SCAN+SOC single point with band energies (30 atoms, 24 k-points, with a search for the band edges over many further k-points): 2.0 min on 16 vCPUs (AMD EPYC)."]}}